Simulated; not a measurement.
{"formula": "C7H8Cu2N16", "space_group": "P-1", "property": "electric field gradients and quadrupole couplings", "method": {"name": "r²SCAN+rVV10", "program": "dft", "known_error": "In our tests on 74 crystals, none a known magnet or with a U, 83 quadrupole couplings lay typically 10% from the measured ones, but small ones can be far off, and in four salts with nearly degenerate d orbitals Fe's Mössbauer splittings were mostly 1.6 to 3 times too large."}, "notes": ["The gradients are for atoms at rest. Vzz is the tensor's principal value of largest size. A coupling is the size of eQVzz/h, for the isotope's tabulated quadrupole moment Q (Stone, IAEA, INDC(NDS)-0833, 2021). A site's number counts its element's sites in the structure's order.", "The gradients are those of the magnetic state, whose order, uneven filling of the orbitals or slight distortion can give a site a gradient or an asymmetry that the structure's symmetry forbids. Where it makes a site's atoms differ, the largest is given. An NQR line leaves out the hyperfine field of that order, which would split it.", "Our tests had no ²H, and no ¹⁴N in a molecule. Where water or a CH₃, NH₃ or NH₄ group turns, a measured coupling is an average, and can be far smaller.", "The remaining notes are on the crystal's structure and ground state.", "r²SCAN makes azides too stable beside N₂. So an azide can seem stable though the real one would release energy by giving off N₂.", "Without a U, the gap in r²SCAN+rVV10 of a compound with moments on an open d shell can be several times too narrow.", "r²SCAN+rVV10 can choose the wrong magnetic order, or give one to a crystal that really has none."], "caution": "Some of these results are doubtful; see the notes after them.", "values": {"sites": {"Cu1": {"Vzz_1e21_V_per_m2": -10.1, "asymmetry": 0.04, "Vzz_axis": "at 88° to its shortest bond (to N)", "isotope": "63Cu", "quadrupole_coupling_size_MHz": 53.9, "highest_NQR_line_MHz": 27.0}, "Cu2": {"Vzz_1e21_V_per_m2": -7.03, "asymmetry": 0.05, "Vzz_axis": "at 84° to its shortest bond (to N)", "isotope": "63Cu", "quadrupole_coupling_size_MHz": 37.4, "highest_NQR_line_MHz": 18.7}, "C1": {"Vzz_1e21_V_per_m2": -3.05, "asymmetry": 0.17}, "C2": {"Vzz_1e21_V_per_m2": -4.02, "asymmetry": 0.77}, "C3": {"Vzz_1e21_V_per_m2": -2.38, "asymmetry": 0.63}, "C4": {"Vzz_1e21_V_per_m2": -2.6, "asymmetry": 0.59}, "C5": {"Vzz_1e21_V_per_m2": -2.97, "asymmetry": 0.16}, "C6": {"Vzz_1e21_V_per_m2": 1.66, "asymmetry": 0.52}, "C7": {"Vzz_1e21_V_per_m2": 1.67, "asymmetry": 0.57}, "N1": {"Vzz_1e21_V_per_m2": -2.69, "asymmetry": 0.3, "isotope": "14N", "quadrupole_coupling_size_MHz": 1.33, "highest_NQR_line_MHz": 1.1}, "N2": {"Vzz_1e21_V_per_m2": -7.7, "asymmetry": 0.56, "isotope": "14N", "quadrupole_coupling_size_MHz": 3.81, "highest_NQR_line_MHz": 3.39}, "N3": {"Vzz_1e21_V_per_m2": 7.16, "asymmetry": 0.43, "isotope": "14N", "quadrupole_coupling_size_MHz": 3.54, "highest_NQR_line_MHz": 3.04}, "N4": {"Vzz_1e21_V_per_m2": 7.69, "asymmetry": 0.34, "isotope": "14N", "quadrupole_coupling_size_MHz": 3.8, "highest_NQR_line_MHz": 3.17}, "N5": {"Vzz_1e21_V_per_m2": -0.68, "asymmetry": 0.35, "isotope": "14N", "quadrupole_coupling_size_MHz": 0.336, "highest_NQR_line_MHz": 0.281}, "N6": {"Vzz_1e21_V_per_m2": -1.02, "asymmetry": 0.59, "isotope": "14N", "quadrupole_coupling_size_MHz": 0.502, "highest_NQR_line_MHz": 0.45}, "N7": {"Vzz_1e21_V_per_m2": 6.05, "asymmetry": 0.43, "isotope": "14N", "quadrupole_coupling_size_MHz": 2.99, "highest_NQR_line_MHz": 2.56}, "N8": {"Vzz_1e21_V_per_m2": 2.97, "asymmetry": 0.7, "isotope": "14N", "quadrupole_coupling_size_MHz": 1.47, "highest_NQR_line_MHz": 1.36}, "N9": {"Vzz_1e21_V_per_m2": 7.78, "asymmetry": 0.27, "isotope": "14N", "quadrupole_coupling_size_MHz": 3.84, "highest_NQR_line_MHz": 3.14}, "N10": {"Vzz_1e21_V_per_m2": -7.46, "asymmetry": 0.59, "isotope": "14N", "quadrupole_coupling_size_MHz": 3.69, "highest_NQR_line_MHz": 3.31}, "N11": {"Vzz_1e21_V_per_m2": 7.0, "asymmetry": 0.47, "isotope": "14N", "quadrupole_coupling_size_MHz": 3.46, "highest_NQR_line_MHz": 3.0}, "N12": {"Vzz_1e21_V_per_m2": -2.51, "asymmetry": 0.7, "isotope": "14N", "quadrupole_coupling_size_MHz": 1.24, "highest_NQR_line_MHz": 1.15}, "N13": {"Vzz_1e21_V_per_m2": -0.79, "asymmetry": 0.27, "isotope": "14N", "quadrupole_coupling_size_MHz": 0.389, "highest_NQR_line_MHz": 0.317}, "N14": {"Vzz_1e21_V_per_m2": 2.93, "asymmetry": 0.94, "isotope": "14N", "quadrupole_coupling_size_MHz": 1.45, "highest_NQR_line_MHz": 1.43}, "N15": {"Vzz_1e21_V_per_m2": -0.96, "asymmetry": 0.36, "isotope": "14N", "quadrupole_coupling_size_MHz": 0.476, "highest_NQR_line_MHz": 0.4}, "N16": {"Vzz_1e21_V_per_m2": 5.34, "asymmetry": 0.15, "isotope": "14N", "quadrupole_coupling_size_MHz": 2.64, "highest_NQR_line_MHz": 2.08}, "H1": {"Vzz_1e21_V_per_m2": 2.85, "asymmetry": 0.08, "isotope": "2H", "quadrupole_coupling_size_MHz": 0.197, "highest_NQR_line_MHz": 0.152}, "H2": {"Vzz_1e21_V_per_m2": 2.64, "asymmetry": 0.08, "isotope": "2H", "quadrupole_coupling_size_MHz": 0.182, "highest_NQR_line_MHz": 0.14}, "H3": {"Vzz_1e21_V_per_m2": 2.58, "asymmetry": 0.05, "isotope": "2H", "quadrupole_coupling_size_MHz": 0.178, "highest_NQR_line_MHz": 0.136}, "H4": {"Vzz_1e21_V_per_m2": 2.82, "asymmetry": 0.09, "isotope": "2H", "quadrupole_coupling_size_MHz": 0.195, "highest_NQR_line_MHz": 0.15}, "H5": {"Vzz_1e21_V_per_m2": 2.92, "asymmetry": 0.08, "isotope": "2H", "quadrupole_coupling_size_MHz": 0.202, "highest_NQR_line_MHz": 0.156}, "H6": {"Vzz_1e21_V_per_m2": 2.89, "asymmetry": 0.06, "isotope": "2H", "quadrupole_coupling_size_MHz": 0.199, "highest_NQR_line_MHz": 0.153}, "H7": {"Vzz_1e21_V_per_m2": 2.96, "asymmetry": 0.05, "isotope": "2H", "quadrupole_coupling_size_MHz": 0.205, "highest_NQR_line_MHz": 0.156}, "H8": {"Vzz_1e21_V_per_m2": 2.97, "asymmetry": 0.08, "isotope": "2H", "quadrupole_coupling_size_MHz": 0.205, "highest_NQR_line_MHz": 0.158}}}, "structure": {"cell": {"a": 7.039, "b": 9.718, "c": 11.799, "alpha": 110.93, "beta": 96.98, "gamma": 102.15}, "sites": [["Cu", "2i", 0.1176, 0.3912, 0.1891], ["Cu", "2i", 0.2393, 0.5017, 0.9835], ["C", "2i", 0.1694, 0.9494, 0.7153], ["C", "2i", 0.1837, 0.2163, 0.3603], ["C", "2i", 0.244, 0.8782, 0.8692], ["C", "2i", 0.2489, 0.614, 0.4615], ["C", "2i", 0.2809, 0.4572, 0.5548], ["C", "2i", 0.2975, 0.6093, 0.5781], ["C", "2i", 0.3209, 0.9757, 0.813], ["N", "2i", -0.0095, 0.2004, 0.6515], ["N", "2i", 0.0146, 0.8417, 0.716], ["N", "2i", 0.0347, 0.3384, 0.0051], ["N", "2i", 0.0569, 0.7973, 0.8104], ["N", "2i", 0.0574, 0.7875, 0.072], ["N", "2i", 0.0785, 0.316, 0.7309], ["N", "2i", 0.1719, 0.4405, 0.8055], ["N", "2i", 0.1509, 0.9047, 0.1433], ["N", "2i", 0.206, 0.4734, 0.3719], ["N", "2i", 0.2254, 0.3792, 0.431], ["N", "2i", 0.2714, 0.5775, 0.1703], ["N", "2i", 0.3953, 0.284, 0.1537], ["N", "2i", 0.4098, 0.6774, 0.2458], ["N", "2i", 0.4615, 0.2262, 0.682], ["N", "2i", 0.4634, 0.3108, 0.0768], ["N", "2i", 0.4762, 0.6657, 1.0063], ["H", "2i", 0.1584, 1.0007, 0.6484], ["H", "2i", 0.1926, 0.16, 0.4249], ["H", "2i", 0.2895, 0.1936, 0.3006], ["H", "2i", 0.2403, 0.7103, 0.4378], ["H", "2i", 0.3138, 0.8609, 0.9476], ["H", "2i", 0.3069, 0.3999, 0.6158], ["H", "2i", 0.3408, 0.703, 0.6677], ["H", "2i", 0.4667, 0.0543, 0.8387]], "relaxed_in": "r²SCAN+rVV10", "starting_structure": "a measured one from the Crystallography Open Database"}, "ground_state": {"method": "r²SCAN+rVV10", "program": "dft", "energy_above_hull_meV_per_atom": 419, "magnetic_order": "ferrimagnetic", "kind_of_order_is_decided_in_this_method": false}, "notes_on_the_results": {"notes": ["By Löwdin's projections, Cu1's d orbitals hold 9.34 electrons, and dxy + dx²−y² − (dxz + dyz)/2 − dz² is −0.53, with z along the axis of Vzz; Cu2's d orbitals hold 9.38 electrons, and dxy + dx²−y² − (dxz + dyz)/2 − dz² is −0.49, with z along the axis of Vzz. These counts move charge from anions to cations, so they compare only between sites with like neighbours, and to about 0.03 electron. A positive imbalance makes Vzz more positive, but uneven p orbitals, which aren't counted, often outweigh it.", "Where the asymmetry is near 1, Vzz's sign and axis say little.", "The remaining notes are on the crystal's structure and ground state.", "Its volume ends 6% smaller than in the measured structure from which it began. The calculation leaves out thermal and zero-point expansion.", "The magnetic order is undecided, since the lowest states are too close to rank with confidence."]}, "run_times": {"this_property": ["r²SCAN+rVV10 single point with electric field gradients (66 atoms, 72 k-points, spin-polarised): 3.9 min on 16 vCPUs (Intel Xeon).", "r²SCAN+rVV10 single point (66 atoms, 72 k-points, spin-polarised): 4.3 min on 16 vCPUs (Intel Xeon).", "Together these used 2.2 vCPU-hours."]}}